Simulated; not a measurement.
{"formula": "Ti3C2O", "space_group": "C2/m", "property": "phonon-limited electrical resistivity", "method": {"name": "Harmonic phonons and their coupling to the electrons by linear response in r²SCAN, without spin–orbit coupling, and then the Boltzmann equation, whose result our own script scales to the converged plasma energy", "program": "dft", "known_error": "In our tests it gave 0.35 to 1.6 times the measured resistivities of 37 compounds, and typically 0.85 times."}, "notes": ["The mesh of phonons stands for a supercell 12 Å wide. The electrons' smearing of 0.4 eV, with which the phonons were calculated, can hide a weak charge-density wave. For the sums over the Fermi surface, the phonons and their coupling were interpolated onto a much denser mesh.", "The resistivity that is given without an axis is the inverse of the conductivity's mean over directions, the mean free path is a mean too, and the plasma energy a root mean square.", "The mean free path isn't scaled to the converged plasma energy, and its convergence with the mesh for the Fermi surface wasn't checked. With an eighth of the points on the mesh for the Fermi surface, the resistivity comes out within 1%, and the wire's differs by under 1%. The full mesh's density of states is within 3% of the converged one. The phonons' own mesh wasn't refined. At q = (0, 1, 0), q = (0, 1, 0.5), q = (0.5, 0.5, 0) and q = (0.5, 0.5, −0.5) in the reciprocal axes of the cell that is given, where a distortion would double the primitive cell, the phonons are merely interpolated, so an instability there could be missed.", "In our tests on 20 superconductors, λ in r²SCAN was typically 1.5 times the value inferred from experiment."], "values": {"resistivity_300K_microohm_cm": 18, "principal_resistivity_300K_microohm_cm": [16, 16, 22], "directions_of_principal_resistivity": ["at 43° to a", "along b", "at 24° to c"], "resistivity_rise_300K_percent_per_K": 0.49, "resistivity_77K_microohm_cm": 0.81, "resistivity_of_8nm_wire_along_best_of_three_axes_300K_microohm_cm": 30, "current_weighted_mean_free_path_300K_nm": 7.1, "drude_lifetime_300K_fs": 13, "electronic_thermal_conductivity_by_wiedemann_franz_300K_W_per_m_K": 42, "plasma_energy_eV": 4.6, "principal_plasma_energy_eV": [4.1, 4.9, 4.9], "directions_of_principal_plasma_energy": ["at 24° to c", "along b", "at 44° to a"], "root_mean_square_fermi_speed_1e6_m_per_s": 0.47, "states_of_both_spins_at_fermi_level_per_eV_per_atom": 0.38, "electron_phonon_coupling_lambda": 0.38, "transport_electron_phonon_coupling": 0.43, "phonon_energy_below_which_half_of_the_transport_coupling_lies_meV": 41, "phonon_energy_below_which_half_of_the_resistivity_at_77K_lies_meV": 28}, "structure": {"cell": {"a": 5.276, "b": 9.124, "c": 5.299, "beta": 109.52}, "sites": [["Ti", "4i", 0.2639, 0, 0.7561], ["Ti", "8j", 0.2487, 0.3388, 0.764], ["C", "2a", 0, 0, 0], ["C", "2d", 0, 0.5, 0.5], ["C", "4g", 0, 0.3333, 0], ["O", "4h", 0, 0.166, 0.5]], "relaxed_in": "r²SCAN", "starting_structure": "a guess, made by putting other elements into another crystal's structure, and relaxing or resizing it with learned potentials"}, "ground_state": {"method": "r²SCAN", "program": "dft", "energy_above_hull_meV_per_atom": 0, "magnetic_order": "none"}, "notes_on_the_results": {"notes": ["In μΩ cm, the resistivity is 1207 times the transport coupling, λ_tr, over the square of the plasma energy in eV, times 0.76 for how fully 300 K excites the phonons, and times 0.95 for the rest: the current favours the states that scatter least, and the bands change within kT of the Fermi level. The rise with temperature and the value at 77 K are by Ziman's formula, which at 77 K lay 10 to 80% above the full Boltzmann equation in our tests.", "The wire is a square one along b, the best of three directions at right angles, whose walls scatter every electron diffusely. Wires in other directions may differ: in our two tests on cubic metals, they gave up to 7% more in NiAl, and about twice as much in ReO₃."]}, "run_times": {"this_property": ["r²SCAN single point (12 atoms, 84 k-points): 11 s on 4 vCPUs (Intel Xeon).", "r²SCAN single point (12 atoms, 768 k-points): 18 s on 16 vCPUs (Intel Xeon).", "r²SCAN relaxation (12 atoms, 288 k-points, 5 steps): 14 s on 16 vCPUs (Intel Xeon).", "r²SCAN DFPT electron–phonon coupling with its ground state, Boltzmann resistivity and Eliashberg equations (12 atoms, 486 k-points, 18-point q-mesh, 9,216-point fine k- and q-mesh): 50 min on 60 vCPUs (Intel Xeon).", "Together these used 50 vCPU-hours."]}}